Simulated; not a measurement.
{"subject": "A step of wet etching: the Si–O bond of Si(OH)₃–OSi(CH₃)₃, attacked in water by H₃O⁺ (hydrolysis), with 3 further water molecules", "context": "The cluster is a free molecule that stands for one site of a silylated oxide or low-k film, with no lattice to hold it. The etchant is met in acid baths. Clusters and etchants are crossed systematically, so this needn't be a workable etch, and one step's rate isn't a film's etch rate.", "cluster_smiles": "C[Si](C)(C)[O:2][Si:1](O)(O)O", "etchant_smiles": "[OH3+:3]", "numbered_atoms": "1 is the centre, 2 leaves it, and 3 or an atom like it attacks. Protons on N, O, S and halogens are free to move, so the names are of the starting forms.", "total_charge": 1, "method": {"search": "A learned potential (OrbMol-v2), with a correction for the solvent that we fitted to DFT, searched at random for the complexes, intermediates and saddles, with protons passing directly or by way of the other molecules. It kept only paths on which the named etchant breaks the named bond, though a water may bind the centre too, and which leave the cluster's other bonds whole. So an attack by another of the molecules, on another bond or on a capping group may be faster. Most of that search ran on a quicker network that we taught to copy the potential, which then refined the lowest. All structures are closed shells, so no path by way of radicals, or of the solid's own electrons and holes, was searched.", "structures_and_vibrations": "B3LYP-D4 in PySCF, in a C-PCM continuum of water with SMD's radii (but at least 2 Å for metals), then converged the lowest candidates, followed each saddle downhill to both its ends by relaxations in short steps, and gave the vibrations, by differences of its forces. Its basis is def2-SVP on H to F, and def2-TZVP on heavier atoms without the main groups' f functions, with diffuse functions on N, chalcogens and halogens. Every structure, vibration and energy here is from DFT or beyond. ", "energies": "Final energies are single points by PySCF, in the def2-TZVPD basis with density fitting, in SMD's continuum of water at 25 °C, with SMD18's radii for Br and I and at least 2 Å for each metal. Elements past Kr have def2's scalar-relativistic core potentials, and there is no other relativity, no spin–orbit coupling and no counterpoise correction. The second continuum is C-PCM, with 1.2 times the van der Waals radii (1.32 Å for H, and at least 2.4 Å for metals) and no surface tensions. The values in a vacuum are on the same structures. There most ions with two or more negative charges don't bind their last electrons, which only the basis holds in. CCSD(T) is a composite estimate of its basis limit in a vacuum, with ωB97M-V's solvation energy added: Hartree–Fock in quadruple zeta, MP2's correlation extrapolated from triple and quadruple zeta (both by PySCF), and Psi4's DLPNO-CCSD(T) less its local MP2 in triple zeta, with its normal cut-offs, but for a tight one on pairs and looser ones on triples. The bases are jun-cc-pV(n+d)Z for H, B to F and Al to Cl, cc-pwCVnZ for the d block, and aug-cc-pwCVnZ less its highest diffuse shell for the heavier p block, with core potentials from Cu on. The d block's outer cores and the heavier p block's d shells are correlated, and other cores are frozen. On 14 small reactions of ours, the local approximation was 0.014 eV (0.6% of their mean size) from canonical CCSD(T) on average, and at most 0.04 eV (3%), and bound every complex a little too weakly.", "charges_and_bond_orders": "Charges, Wiberg's bond orders (both in intrinsic atomic orbitals) and frontier levels are ωB97M-V's in SMD. Atoms are numbered by their lines in that point's own structure, and angles are in degrees.", "free_energies": "A free energy adds to each method's energy the zero-point and thermal terms of a rigid rotor and harmonic oscillator, with Grimme's free-rotor entropy for soft modes, at 1 mol/L. Each state is the lowest arrangement that was found for it, with no symmetry number or entropy of conformers, so values are for one bond. Changes of conformer and of hydrogen bonds, the moves of protons away from an intermediate's centre or within the reactants' and products' complexes, and a metal's uptake of water are all taken to be fast.", "barriers_and_rates": "The barrier is the largest rise in free energy along the path, from the separate reactants, their complex, or any intermediate that is reached before that rise's top. B3LYP-D4, with estimated thermal terms, judges which minima off the path are so reached. But where such a minimum seemed deep enough to raise the barrier, and its way in lay within about 30 kJ/mol of that top, ωB97M-V at 25 °C settles it for all methods. Every method's barrier is along the path that is lowest by ωB97M-V, which needn't be its own lowest. Rates are Eyring's, with no tunnelling or recrossing. The continuum is that of pure water at 25 °C at every temperature, which is a rough stand-in for a hot or concentrated bath, and its own entropy is counted in the energy. Bringing molecules together costs a gas's entropy here, so a barrier from the separate reactants probably grows too fast with temperature, by roughly 15 kJ/mol in 100 K, and these rates give no reliable activation energy."}, "known_errors": "These calculations missed their check against measurements, in every method. On 31 measured rates of molecules in water, ωB97M-V's barriers are 13 kJ/mol (17%) off on average, which is over a hundredfold in rate. It orders 49 of 53 clearly different pairs of molecules' rates rightly, but its differences are about as far off as the measured ones are large. Against 19 etch rates of Si, Ge and their compounds, each taken as one site's barrier, it's 27 kJ/mol (30%) off, and orders only 16 of 21 clear pairs rightly, so it doesn't predict selectivities. Its 22 activation energies are 30 kJ/mol (51%) too low on average. No molecule tested an oxidation, fluoride's attack on Si, or any bond of Si or Ge but Si–O, and nothing tested HfO₂, ZrO₂, a low-k film or any III–V compound but AlN. For Si–O bonds, ωB97M-V's barriers are 13 kJ/mol (19%) too high on average for four methylsiloxanes with H₃O⁺ and OH⁻, but 30 (30%) too low against six etch rates of silica. H₃O⁺ has to stay beside the bond, and one of its own few waters attacks, so its barrier is probably higher than in a bath. Water's own path also runs in such a bath, so a barrier above water's doesn't mean that this etchant slows the step. In our own tests, three new searches in place of the one, with an earlier and less thorough way of following them up, moved 102 barriers by 4 kJ/mol (6%) on average, 13 of them by over 10, and by at most 26. Converging and vibrating the structures again in a triple-zeta basis on every atom moved 21 smaller cases' barriers by 1.2 kJ/mol (1.4%) on average, and by at most 4. The forces leave out the grid's response. Adding it, on a finer grid, moved 34 structures' free energies by 0.3 kJ/mol on average (0.4% of a typical barrier), and by at most 3.", "separate_reactants": {"about": "The zero of every level is the cluster alone at 1 mol/L, and the etchant together with its waters at 1 mol/L, each in the continuum.", "cluster": {"centre": "Si6", "centre's_charge": 1.96, "centre's_neighbours": [{"atoms": "Si6–O5", "group": "O(Si), which leaves", "length_ang": 1.61, "bond_order": 0.76, "charge": -1.01, "hydrogen_bonds_accepted": 0}, {"atoms": "Si6–O7", "group": "OH", "length_ang": 1.638, "bond_order": 0.74, "charge": -0.92, "hydrogen_bonds_accepted": 0, "angle_from_the_leaving_atom": 113}, {"atoms": "Si6–O8", "group": "OH", "length_ang": 1.643, "bond_order": 0.73, "charge": -0.92, "hydrogen_bonds_accepted": 0, "angle_from_the_leaving_atom": 106}, {"atoms": "Si6–O9", "group": "OH", "length_ang": 1.637, "bond_order": 0.75, "charge": -0.92, "hydrogen_bonds_accepted": 0, "angle_from_the_leaving_atom": 112}], "highest_filled_eV": -10.325, "lowest_empty_eV": 0.655, "imaginary_modes_counted_as_real_per_cm": ["32i"]}, "etchant_with_its_waters": {"molecules": "H₃O⁺ + 3 H₂O", "highest_filled_eV": -12.24, "imaginary_modes_counted_as_real_per_cm": ["30i"]}}, "mechanism": "associative: the centre takes a new group, and the bond breaks afterwards", "lowest_path_found": [{"point": "the reactants' complex", "molecules": "Si₂C₃H₁₂O₄ + H₃O⁺ + 3 H₂O", "energy_without_thermal_terms_by_ωB97M-V_kJ_per_mol": -47.0, "centre": "Si6", "centre's_charge": 1.94, "centre's_neighbours": [{"atoms": "Si6–O5", "group": "O(Si), which leaves", "length_ang": 1.625, "bond_order": 0.72, "charge": -0.99, "hydrogen_bonds_accepted": 1}, {"atoms": "Si6–O7", "group": "OH", "length_ang": 1.651, "bond_order": 0.71, "charge": -0.88, "hydrogen_bonds_accepted": 1, "angle_from_the_leaving_atom": 105}, {"atoms": "Si6–O8", "group": "OH", "length_ang": 1.62, "bond_order": 0.79, "charge": -0.92, "hydrogen_bonds_accepted": 0, "angle_from_the_leaving_atom": 111}, {"atoms": "Si6–O9", "group": "OH", "length_ang": 1.635, "bond_order": 0.76, "charge": -0.9, "hydrogen_bonds_accepted": 0, "angle_from_the_leaving_atom": 113}]}, {"point": "saddle 1", "what": "Between the two ends of its descents, Si6–O11 forms, H27 moves from O10 to O5 and H28 moves from O12 to O10.", "unstable_mode_per_cm": "516i", "that_mode_mostly_changes": ["O10–H27", "O5–H27"], "free_energy_at_25_C_kJ_per_mol": {"ωB97M-V": 80.6, "PBE0-D3(BJ)": 81.9, "r²SCAN-D4": 77.0, "LC-ωPBE-D3(BJ)": 83.8, "ωB97M-V in C-PCM": 79.4}, "energy_without_thermal_terms_by_ωB97M-V_kJ_per_mol": 13.3, "note": "By ωB97M-V, with the thermal terms, it lies under a neighbouring minimum, and so is no barrier from that side.", "centre": "Si6", "centre's_charge": 1.89, "centre's_neighbours": [{"atoms": "Si6–O5", "group": "OH(Si), which leaves", "length_ang": 1.754, "bond_order": 0.53, "charge": -0.88, "hydrogen_bonds_accepted": 0}, {"atoms": "Si6–O7", "group": "OH", "length_ang": 1.64, "bond_order": 0.75, "charge": -0.9, "hydrogen_bonds_accepted": 0, "angle_from_the_leaving_atom": 95}, {"atoms": "Si6–O8", "group": "OH", "length_ang": 1.648, "bond_order": 0.74, "charge": -0.89, "hydrogen_bonds_accepted": 1, "angle_from_the_leaving_atom": 95}, {"atoms": "Si6–O9", "group": "OH", "length_ang": 1.649, "bond_order": 0.74, "charge": -0.91, "hydrogen_bonds_accepted": 0, "angle_from_the_leaving_atom": 97}, {"atoms": "Si6–O11", "group": "OH₂", "length_ang": 2.133, "bond_order": 0.28, "charge": -0.71, "hydrogen_bonds_accepted": 0, "angle_from_the_leaving_atom": 178}], "other_changing_bonds": [{"atoms": "O5–H27", "length_ang": 1.171, "bond_order": 0.45}, {"atoms": "O10–H27", "length_ang": 1.256, "bond_order": 0.38}, {"atoms": "O12–H28", "length_ang": 1.64, "bond_order": 0.14}]}, {"point": "intermediate 1", "what": "an adduct", "molecules": "Si₂C₃H₁₅O₅⁺ + 3 H₂O", "free_energy_at_25_C_kJ_per_mol": {"ωB97M-V": 86.9, "PBE0-D3(BJ)": 90.7, "r²SCAN-D4": 85.4, "LC-ωPBE-D3(BJ)": 90.9, "ωB97M-V in C-PCM": 85.1}, "energy_without_thermal_terms_by_ωB97M-V_kJ_per_mol": 3.7, "centre": "Si6", "centre's_charge": 1.89, "centre's_neighbours": [{"atoms": "Si6–O5", "group": "OH(Si), which leaves", "length_ang": 1.843, "bond_order": 0.44, "charge": -0.82, "hydrogen_bonds_accepted": 0}, {"atoms": "Si6–O7", "group": "OH", "length_ang": 1.668, "bond_order": 0.7, "charge": -0.89, "hydrogen_bonds_accepted": 1, "angle_from_the_leaving_atom": 91}, {"atoms": "Si6–O8", "group": "OH", "length_ang": 1.638, "bond_order": 0.75, "charge": -0.9, "hydrogen_bonds_accepted": 0, "angle_from_the_leaving_atom": 91}, {"atoms": "Si6–O9", "group": "OH", "length_ang": 1.65, "bond_order": 0.74, "charge": -0.91, "hydrogen_bonds_accepted": 0, "angle_from_the_leaving_atom": 93}, {"atoms": "Si6–O11", "group": "OH₂", "length_ang": 1.887, "bond_order": 0.41, "charge": -0.69, "hydrogen_bonds_accepted": 0, "angle_from_the_leaving_atom": 176}]}, {"point": "saddle 2", "what": "Between the two ends of its descents, Si6–O5 breaks and H33 moves from O12 to O13.", "unstable_mode_per_cm": "469i", "that_mode_mostly_changes": ["O12–H33", "O13–H33"], "free_energy_at_25_C_kJ_per_mol": {"ωB97M-V": 89.3, "PBE0-D3(BJ)": 87.4, "r²SCAN-D4": 82.9, "LC-ωPBE-D3(BJ)": 90.1, "ωB97M-V in C-PCM": 89.6}, "energy_without_thermal_terms_by_ωB97M-V_kJ_per_mol": 19.3, "centre": "Si6", "centre's_charge": 1.9, "centre's_neighbours": [{"atoms": "Si6–O5", "group": "OH(Si), which leaves", "length_ang": 2.114, "bond_order": 0.29, "charge": -0.83, "hydrogen_bonds_accepted": 0}, {"atoms": "Si6–O7", "group": "OH", "length_ang": 1.646, "bond_order": 0.75, "charge": -0.9, "hydrogen_bonds_accepted": 0, "angle_from_the_leaving_atom": 86}, {"atoms": "Si6–O8", "group": "OH", "length_ang": 1.646, "bond_order": 0.74, "charge": -0.9, "hydrogen_bonds_accepted": 0, "angle_from_the_leaving_atom": 87}, {"atoms": "Si6–O9", "group": "OH", "length_ang": 1.651, "bond_order": 0.73, "charge": -0.89, "hydrogen_bonds_accepted": 1, "angle_from_the_leaving_atom": 88}, {"atoms": "Si6–O12", "group": "OH", "length_ang": 1.752, "bond_order": 0.53, "charge": -0.78, "hydrogen_bonds_accepted": 1, "angle_from_the_leaving_atom": 176}], "other_changing_bonds": [{"atoms": "O12–H33", "length_ang": 1.225, "bond_order": 0.4}, {"atoms": "O13–H33", "length_ang": 1.189, "bond_order": 0.44}]}, {"point": "the products' complex", "molecules": "SiC₃H₁₀O + SiH₄O₄ + H₃O⁺ + 2 H₂O", "energy_without_thermal_terms_by_ωB97M-V_kJ_per_mol": -25.4, "centre": "Si6", "centre's_charge": 1.97, "centre's_neighbours": [{"atoms": "Si6–O5", "group": "OH(Si), which leaves", "length_ang": 3.89, "bond_order": 0, "charge": -0.82, "hydrogen_bonds_accepted": 2}, {"atoms": "Si6–O7", "group": "OH", "length_ang": 1.644, "bond_order": 0.71, "charge": -0.89, "hydrogen_bonds_accepted": 1}, {"atoms": "Si6–O8", "group": "OH", "length_ang": 1.631, "bond_order": 0.76, "charge": -0.91, "hydrogen_bonds_accepted": 0}, {"atoms": "Si6–O9", "group": "OH", "length_ang": 1.642, "bond_order": 0.72, "charge": -0.88, "hydrogen_bonds_accepted": 1}, {"atoms": "Si6–O13", "group": "OH", "length_ang": 1.617, "bond_order": 0.79, "charge": -0.92, "hydrogen_bonds_accepted": 0}]}], "barrier": {"range_over_the_methods_kJ_per_mol": 5.5, "that_range_as_percent_of_ωB97M-V's_barrier": 6, "by_ωB97M-V_it_runs": "from the separate reactants to saddle 2", "its_parts_by_ωB97M-V_kJ_per_mol": {"energy_in_a_vacuum": -42.5, "the_continuum": 61.8, "zero_point_energy": 8.8, "thermal_enthalpy": -6.1, "minus_T_times_entropy": 67.3}, "the_same_rise_by_the_structures'_B3LYP-D4_kJ_per_mol": 98.1}, "rates": [{"celsius": 25, "barrier_by_ωB97M-V_kJ_per_mol": 89.3, "log10_of_the_rate_per_second_with_1_mol_per_L_of_etchant": {"ωB97M-V": -2.8, "PBE0-D3(BJ)": -3.1, "r²SCAN-D4": -2.2, "LC-ωPBE-D3(BJ)": -3.1, "ωB97M-V in C-PCM": -2.9}, "log10_of_the_dilute_rate_constant_from_the_separate_reactants_by_ωB97M-V_L_per_mol_s": -2.8}, {"celsius": 80, "barrier_by_ωB97M-V_kJ_per_mol": 101.3, "log10_of_the_rate_per_second_with_1_mol_per_L_of_etchant": {"ωB97M-V": -2.1, "PBE0-D3(BJ)": -2.3, "r²SCAN-D4": -1.5, "LC-ωPBE-D3(BJ)": -2.3, "ωB97M-V in C-PCM": -2.2}}, {"celsius": 160, "barrier_by_ωB97M-V_kJ_per_mol": 118.7, "log10_of_the_rate_per_second_with_1_mol_per_L_of_etchant": {"ωB97M-V": -1.4, "PBE0-D3(BJ)": -1.5, "r²SCAN-D4": -0.9, "LC-ωPBE-D3(BJ)": -1.5, "ωB97M-V in C-PCM": -1.4}}], "net_reaction": {"about": "That bond's reaction with the neutral reagent, between separate molecules in the continuum with no explicit water, each at 1 mol/L but for water, which is pure. Against eight measured equilibria, ωB97M-V's net reactions are 28 kJ/mol (109%) too favourable for the four in which HF replaces a borate's OH, and 6 (47%) off on average for the rest.", "smiles": "C[Si](C)(C)O[Si](O)(O)O + O >> C[Si](C)(C)O + O[Si](O)(O)O", "free_energy_at_25_C_kJ_per_mol": {"ωB97M-V": 5.7, "PBE0-D3(BJ)": 6.3, "r²SCAN-D4": 4.5, "LC-ωPBE-D3(BJ)": 8.5, "CCSD(T)": 6.8, "ωB97M-V in C-PCM": 5.8}, "energy_without_thermal_terms_by_ωB97M-V_kJ_per_mol": 23.9}, "other_saddles_or_held_points": {"about": "These are the structures' own B3LYP-D4 energies, with no thermal terms, above the reactants' complex. None is on the paths above.", "list": [{"between": ["intermediate 1", "an adduct"], "is_a_saddle": true, "energy_kJ_per_mol": 90.0, "changing_bonds_ang": ["O–H 1.61", "O–H 1.26", "O–H 1.16"]}]}, "starts_in_the_search": 8982, "series": ["Si(OH)₃ bound to another Si through O, in which what changes is the group that leaves", "Si(OH)₃–OSi(CH₃)₃ with each etchant"], "structures_ang": {"the separate cluster": ["C 0.528 1.488 2.069", "Si 0.647 0.422 0.548", "C 1.447 1.340 -0.864", "C 1.530 -1.180 0.903", "O -0.928 0.057 0.106", "Si -1.859 -0.747 -0.932", "O -2.754 -1.910 -0.203", "O -0.844 -1.360 -2.069", "O -3.027 0.198 -1.583", "H 0.018 0.955 2.888", "H -0.031 2.415 1.860", "H 1.535 1.771 2.421", "H 0.890 2.262 -1.099", "H 1.481 0.718 -1.773", "H 2.481 1.623 -0.605", "H 1.024 -1.739 1.708", "H 1.561 -1.822 0.007", "H 2.569 -0.990 1.221", "H -2.290 -2.606 0.285", "H -1.220 -1.874 -2.798", "H -2.757 0.979 -2.088"], "the reactants' complex": ["C -1.650 1.414 2.642", "Si -0.022 0.945 1.875", "C 1.271 2.263 2.119", "C 0.576 -0.711 2.478", "O -0.317 0.792 0.214", "Si 0.306 1.254 -1.215", "O 1.738 0.440 -1.328", "O -0.700 0.912 -2.438", "O 0.511 2.873 -1.314", "O -0.591 -1.478 -3.780", "O -0.604 -2.745 -1.481", "O 1.749 -2.233 -0.668", "O -2.159 -1.287 -0.072", "H -2.414 0.644 2.449", "H -2.014 2.371 2.235", "H -1.545 1.524 3.734", "H 2.208 2.007 1.596", "H 0.924 3.243 1.751", "H 1.503 2.369 3.192", "H 0.663 -0.709 3.577", "H -0.123 -1.514 2.192", "H 1.568 -0.948 2.060", "H 2.326 0.629 -2.077", "H -0.650 0.052 -2.917", "H 0.996 3.336 -0.615", "H 0.212 -1.609 -4.311", "H -1.334 -1.643 -4.385", "H 1.839 -1.266 -0.845", "H -1.264 -2.190 -0.914", "H -0.616 -2.336 -2.403", "H 0.348 -2.570 -1.107", "H 1.852 -2.334 0.291", "H -1.625 -0.467 0.015", "H -2.962 -1.027 -0.550"], "saddle 1": ["C -0.031 -1.765 -2.812", "Si 0.676 -0.261 -1.976", "C 2.482 -0.071 -2.364", "C -0.329 1.253 -2.364", "O 0.520 -0.597 -0.286", "Si 0.625 0.445 1.120", "O 1.547 1.578 0.375", "O -1.001 0.682 1.241", "O 1.323 -0.656 2.130", "O -0.474 -2.720 0.332", "O 0.834 1.689 2.841", "O -2.708 -1.489 0.911", "O -1.715 2.437 3.250", "H 0.519 -2.680 -2.538", "H -1.093 -1.908 -2.557", "H 0.043 -1.641 -3.905", "H 3.044 -0.962 -2.039", "H 2.616 0.035 -3.453", "H 2.916 0.814 -1.875", "H 0.077 2.153 -1.881", "H -1.373 1.121 -2.039", "H -0.331 1.419 -3.454", "H 1.802 2.342 0.912", "H -1.365 1.280 1.930", "H 1.627 -1.479 1.721", "H -0.531 -3.350 -0.405", "H 0.068 -1.649 -0.038", "H -1.415 -2.433 0.554", "H 1.237 1.213 3.585", "H -0.008 2.083 3.181", "H -3.123 -1.699 1.763", "H -2.202 -0.657 1.065", "H -2.220 2.145 4.026", "H -2.037 3.329 3.045"], "intermediate 1": ["C 0.588 3.207 -0.934", "Si 0.994 2.051 0.459", "C 0.193 2.509 2.068", "C 2.826 1.795 0.638", "O 0.417 0.469 0.019", "Si -1.245 -0.293 -0.211", "O -0.789 -0.915 -1.690", "O -1.951 1.184 -0.164", "O -1.087 -1.223 1.143", "O 2.073 -1.484 -0.124", "O -2.897 -1.180 -0.425", "O -2.528 -3.723 -0.326", "O 0.197 -3.442 -1.042", "H 1.000 2.833 -1.885", "H -0.497 3.342 -1.051", "H 1.038 4.194 -0.734", "H 0.384 1.738 2.831", "H 0.616 3.461 2.433", "H -0.895 2.635 1.962", "H 3.306 2.749 0.914", "H 3.054 1.059 1.425", "H 3.277 1.448 -0.305", "H -0.001 -0.513 -2.086", "H -2.917 1.235 -0.132", "H -0.285 -1.091 1.667", "H 1.140 -0.265 -0.027", "H 2.488 -1.677 0.732", "H 1.568 -2.294 -0.362", "H -3.384 -0.985 -1.244", "H -2.814 -2.205 -0.363", "H -2.669 -4.087 0.563", "H -1.563 -3.819 -0.500", "H 0.517 -4.051 -1.725", "H -0.152 -2.662 -1.525"], "saddle 2": ["C -0.121 3.133 -0.624", "Si -1.432 1.826 -0.437", "C -2.771 2.354 0.739", "C -2.091 1.259 -2.078", "O -0.691 0.450 0.282", "Si 0.204 -1.321 -0.448", "O -1.319 -1.788 -0.861", "O 1.139 -0.359 -1.401", "O 0.729 -1.607 1.090", "O -0.197 0.276 2.889", "O 3.411 -2.246 1.400", "O 0.913 -2.760 -1.154", "O 3.284 -3.183 -1.014", "H 0.318 3.392 0.353", "H -0.559 4.050 -1.055", "H 0.692 2.803 -1.292", "H -3.282 3.253 0.356", "H -3.523 1.559 0.866", "H -2.353 2.598 1.730", "H -2.868 0.488 -1.959", "H -1.291 0.854 -2.717", "H -2.542 2.118 -2.603", "H -2.047 -1.256 -0.514", "H 1.251 0.563 -1.132", "H 0.460 -1.023 1.831", "H -0.922 0.110 3.513", "H 0.385 0.922 3.321", "H -0.586 0.520 1.269", "H 2.448 -2.028 1.418", "H 3.778 -2.625 -1.639", "H 0.436 -3.592 -1.008", "H 3.537 -2.921 2.086", "H 2.119 -2.973 -1.129", "H 3.491 -2.847 -0.078"], "the products' complex": ["C 0.974 1.392 1.642", "Si 1.729 1.452 -0.053", "C 1.045 2.845 -1.079", "C 3.588 1.457 -0.023", "O 1.226 -0.021 -0.782", "Si -2.653 -0.309 -0.701", "O -2.861 -1.938 -0.766", "O -3.959 0.511 -1.233", "O -2.474 0.060 0.889", "O 0.752 -2.207 0.593", "O -0.716 -3.640 -0.916", "O -0.875 -1.571 2.445", "O -1.373 0.053 -1.621", "H 1.356 0.537 2.222", "H -0.122 1.308 1.580", "H 1.216 2.316 2.193", "H -0.055 2.808 -1.112", "H 1.423 2.796 -2.114", "H 1.344 3.817 -0.653", "H 3.959 2.392 0.431", "H 4.001 1.391 -1.043", "H 3.980 0.611 0.565", "H -3.619 -2.342 -0.316", "H -4.169 0.519 -2.180", "H -2.406 0.990 1.157", "H 1.695 -0.281 -1.592", "H 0.969 -1.365 0.080", "H 0.201 -2.811 -0.041", "H -0.392 -3.707 -1.829", "H -1.532 -3.088 -0.962", "H -1.483 -0.940 1.993", "H 0.125 -1.940 1.372", "H -0.445 -0.036 -1.294", "H -0.449 -1.059 3.150"]}, "run_times": ["search by a learned potential (OrbMol-v2) plus a model of solvation (34 atoms): 823 s on 32 vCPUs (AMD EPYC).", "convergence of saddles, with the descents to their ends, by B3LYP-D4 in C-PCM water, in PySCF, 4 runs (34 atoms): 862 to 1,079 s each on 16 vCPUs (AMD EPYC, Intel Xeon).", "relaxation of the lowest candidates by B3LYP-D4 in C-PCM water, in PySCF, 3 runs (34 atoms): 498 to 566 s each on 16 vCPUs (AMD EPYC, Intel Xeon).", "vibrations by B3LYP-D4 in C-PCM water, in PySCF, 5 runs (34 atoms): 762 to 1,061 s each on 32 vCPUs (AMD EPYC, Intel Xeon).", "def2-TZVPD single points in PySCF, in four functionals in SMD water, and in ωB97M-V also in C-PCM and a vacuum, 6 runs (34 atoms): 797 to 976 s each on 8 vCPUs (AMD EPYC, Intel Xeon).", "search by a learned potential (OrbMol-v2) plus a model of solvation, 3 runs (13 to 21 atoms): 20 to 310 s each on 16 vCPUs (AMD EPYC, Intel Xeon).", "relaxation of the lowest candidates by B3LYP-D4 in C-PCM water, in PySCF (21 atoms): 327 s on 8 vCPUs (AMD EPYC).", "vibrations by B3LYP-D4 in C-PCM water, in PySCF (21 atoms): 338 s on 16 vCPUs (AMD EPYC).", "relaxation of the lowest candidates by B3LYP-D4 in C-PCM water, in PySCF, 4 runs (3 to 15 atoms): 17 to 107 s each on 4 vCPUs (AMD EPYC).", "vibrations by B3LYP-D4 in C-PCM water, in PySCF, 4 runs (3 to 15 atoms): 7 to 264 s each on 4 vCPUs (AMD EPYC, Intel Xeon).", "search by a learned potential (OrbMol-v2) plus a model of solvation, 2 runs (3 to 9 atoms): 10 to 208 s each on 4 vCPUs (AMD EPYC).", "def2-TZVPD single points in PySCF, in four functionals in SMD water, and in ωB97M-V also in C-PCM and a vacuum, 5 runs (3 to 21 atoms): 18 to 441 s each on 4 vCPUs (AMD EPYC, Intel Xeon)."]}